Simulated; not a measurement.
{"formula": "Sc4HfRh5", "space_group": "P4/mmm", "property": "optical response and colour of a metal", "method": {"name": "r²SCAN", "program": "dft", "known_error": "In our tests on 21 metals, its reflectance near 633 nm missed the measured one by 4 percentage points in the median, but by 19 to 28 in copper, TiN and AuAl₂, and in an earlier test by 38 in VN."}, "notes": ["The spectrum is that of independent particles, without local fields or spin–orbit coupling. The free electrons' damping isn't calculated, but taken as 0.1 eV. The transitions between bands are smeared by 0.1 eV, and their lifetimes, which would smooth peaks and dips, are left out.", "A reflectance is a flat surface's at normal incidence, and the colour is that of its mirror reflection in daylight. They and ε are means over polarisations. The film is free-standing and has that mean ε, and the sunlight is AM1.5G. The sphere is far smaller than the wavelength, and a value for a range is a mean over photon energy. The dip is the lowest clear local minimum from 390 to 750 nm, and its place is only rough.", "The lowest plasmon is taken as the first energy at which ε₁ rises through zero with an ε₂ under 2, or under 5 if that zero is sharp. The strongest peak of energy loss can lie far higher. Over 8 eV ε₁ often grazes zero, so the plasmon can be many eV wide, and another zero could have counted. Its energy hasn't been tested against measurement."], "values": {"unscreened_plasma_energy_of_free_electrons_eV": 4.49, "least_unscreened_plasma_energy_over_polarisations_eV": 4.33, "polarisation_of_plasmon_and_onset": "none, as they are those of the mean ε", "lowest_plasmon_eV": 11.56, "interband_onset_eV": null, "reflectance_percent": {"450 nm": 30, "550 nm": 40, "633 nm": 54, "650 nm": 55}, "permittivity_at_633_nm": {"ε1": -4.4, "ε2": 11}, "dip_in_reflectance": {"wavelength_nm": 440, "reflectance_percent": 29}, "interband_ε2": {"0.5 eV": 59, "0.75 eV": 36, "1 eV": 27, "1.25 eV": 21, "1.5 eV": 16, "2 eV": 10, "3 eV": 6.8, "5 eV": 13}, "plasmonic_quality_−ε1/ε2_at_633_nm": 0.4, "colour_CIELAB": {"L*": 71, "a*": 8, "b*": 15, "C*": 17}, "sunlight_absorbed_by_an_opaque_piece_percent": 43, "daylight_through_a_10_nm_film_percent": 45, "width_of_hyperbolic_range_eV": 0.0, "absorption_of_a_small_sphere_in_water_um2_per_um3": {"400 to 700 nm": 21, "700 to 1350 nm": 6.8}, "mean_interband_ε2_from_800_to_2500_nm": 29}, "structure": {"cell": {"a": 3.231, "c": 16.049}, "sites": [["Sc", "2g", 0, 0, 0.203], ["Sc", "2g", 0, 0, 0.4008], ["Hf", "1a", 0, 0, 0], ["Rh", "1d", 0.5, 0.5, 0.5], ["Rh", "2h", 0.5, 0.5, 0.0975], ["Rh", "2h", 0.5, 0.5, 0.2998]], "relaxed_in": "r²SCAN", "starting_structure": "a calculated one from the Alexandria database"}, "ground_state": {"method": "r²SCAN", "program": "dft", "energy_above_hull_meV_per_atom": 7, "magnetic_order": "none"}, "notes_on_the_results": {"notes": ["The free electrons' plasma energy is 4.49 eV (4.6 across c and 4.3 along c). The mean ε₁ first rises through zero at 2.29 eV, but with an ε₂ of 7.8 that is too damped to count as a plasmon. The lowest zero that is sharp, or has little loss, is the plasmon at 11.56 eV.", "Up to 8 eV, the mean ε₂ of the transitions between bands has a local peak of 25 at 4.4 eV. It is already over 1 at 0.3 eV, the lowest energy that is looked at, so no onset is given. A clear window, in which it stays under 1 just above the plasmon, is looked for only where the plasmon lies under 5 eV.", "Between 0.5 and 5 eV, a small sphere of it in water absorbs with its most prominent peak at 2.24 eV, where its cross-section for each volume is 27 μm² per μm³ and ε is −0.54 + 7.9i for the polarisation that absorbs most. By 5 eV that cross-section has risen further, to 39. The sphere's plasmon needs ε₁ near −3.5 and a small ε₂."]}, "run_times": {"this_property": ["r²SCAN single point with independent-particle optics (10 atoms, 507 k-points, 182 bands, k·p interpolation between the k-points): 2.1 min on 4 vCPUs (AMD EPYC)."]}}